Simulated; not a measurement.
{"formula": "Ti4ZnInC2", "space_group": "P-6m2", "property": "relaxed structure and formation energy", "method": {"name": "r²SCAN", "program": "dft", "known_error": "On alloys and other crystals with few anions or none in our tests, it missed measured formation enthalpies by 0.05 eV per atom and volumes by 1.5% on average. Its competing phases and elements may have used any of our builds. Put on one zero, their energies agreed within 0.13 meV per atom in nine of ten, but about one magnetic run in fifty ended in another state."}, "notes": ["A learned potential took the relaxation's first steps, and DFT finished it. No distortion of lower symmetry was looked for, except any that an order of spins or orbitals brings, so the crystal may be unstable against one.", "The hull is built from a list of measured and predicted phases of these elements, in the same method. Most of those were relaxed by a learned potential and then loosely by DFT, which in a few left the potential's cell as it was.", "In our tests the cohesive energies of 22 transition metals missed by 0.4 eV per atom on average, and a compound carries its elements' errors in proportion.", "The states at the Fermi level are averaged over about 0.1 eV.", "A label such as Ti1 counts that element's sites, in the structure's order.", "Our list of phases has no other structure of this formula, so none was compared."], "structure": {"cell": {"a": 3.09, "c": 13.902}, "sites": [["Ti", "2g", 0, 0, 0.3247], ["Ti", "2h", "1/3", "2/3", 0.1617], ["Zn", "1a", 0, 0, 0], ["In", "1d", "1/3", "2/3", 0.5], ["C", "2i", "2/3", "1/3", 0.2441]], "relaxed_in": "r²SCAN", "before_relaxation": {"source": "a calculated one from the Open Quantum Materials Database", "space_group": "P-6m2", "cell": {"a": 3.1, "c": 13.956}, "sites": [["Ti", "2g", 0, 0, 0.3258], ["Ti", "2h", "1/3", "2/3", 0.1629], ["Zn", "1a", 0, 0, 0], ["In", "1d", "1/3", "2/3", 0.5], ["C", "2i", "2/3", "1/3", 0.245]]}}, "values": {"formation_energy_eV_per_atom": -0.698, "energy_above_hull_meV_per_atom": 39, "cohesive_energy_eV_per_atom": 5.43, "band_gap_eV": 0.0, "states_at_fermi_level_per_eV_per_atom": 0.48, "unenhanced_sommerfeld_coefficient_mJ_per_K2_per_mol_of_atoms": 1.13, "density_g_per_cm3": 5.72, "volume_Å3_per_atom": 14.36, "magnetic_order": "none", "dimensions_of_bonding": 3, "is_polar": false, "nearest_neighbours_Å": {"Ti–C": 2.11, "Ti–Zn": 2.87, "Ti–In": 3.02}, "neighbours": {"Ti1": "3 C at 2.11 Å, 9 Ti (3 at 2.88 and 6 at 3.09 Å) and 3 In at 3.02 Å", "Ti2": "3 C at 2.12 Å, 3 Zn at 2.87 Å and 9 Ti (3 at 2.88 and 6 at 3.09 Å)", "Zn": "6 Ti at 2.87 Å and 6 Zn at 3.09 Å [anticuboctahedron]", "In": "6 Ti at 3.02 Å and 6 In at 3.09 Å [anticuboctahedron]", "C": "6 Ti (3 at 2.11 and 3 at 2.12 Å) [CTi₆ octahedron, angles 86 to 94°]"}, "lowest_mixture_of_other_formulas": [{"formula": "Ti2InC", "space_group": "P6_3/mmc", "share_of_atoms": 0.5, "formation_energy_eV_per_atom": -0.794, "structure_is_from": "the Materials Project"}, {"formula": "Ti3Zn3C", "space_group": "Fd-3m", "share_of_atoms": 0.292, "formation_energy_eV_per_atom": -0.521, "structure_is_from": "the Materials Project"}, {"formula": "Ti3C2", "space_group": "Fddd", "share_of_atoms": 0.208, "formation_energy_eV_per_atom": -0.903, "structure_is_from": "Alexandria"}], "energy_above_that_mixture_meV_per_atom": 39}, "notes_on_the_results": {"notes": ["Through its 3 C, each Ti shares edges with 3 Ti, and corners with 9 Ti (Ti–C–Ti 94 to 179°). That count leaves out Zn and In.", "The formation energy is relative to ω-Ti (lower in r²SCAN than its usual form), hcp Zn, tetragonal In and graphite.", "No lower state came from starting with parallel or opposed spins."]}, "run_times": {"relaxation_and_ground_state": ["The learned potential PET-MAD, first guess at the structure, which DFT may not use (8 atoms): 15 s on 4 vCPUs (AMD EPYC).", "r²SCAN single point, 10 runs (8 atoms): from 9 s (432 k-points, light settings) to 21 s (432 k-points, spin-polarised, light settings) on 4 vCPUs (AMD EPYC), summing to 2.6 min.", "r²SCAN single point, 2 runs (16 atoms, spin-polarised, light settings): 13 s (288 k-points) and 13 s (216 k-points) on 16 vCPUs (AMD EPYC).", "r²SCAN relaxation (8 atoms, 432 k-points, 6 steps): 22 s on 4 vCPUs (AMD EPYC).", "r²SCAN single point with band energies (8 atoms, 507 k-points, bands at 164 k-points): 24 s on 4 vCPUs (AMD EPYC).", "Together these used 21 vCPU-minutes."]}}